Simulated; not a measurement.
{"subject": "Segregation of B to the coincidence interface of Ru(0001) with TiN(001)", "series": ["Guests at the coincidence interface of Ru(0001) with TiN(001), in which the guest changes", "B at the interfaces of Ru (hcp), in which the other material or the faces that meet changes"], "method": "Plane-wave PAW r²SCAN, at a cutoff of 510 eV, with no spin–orbit coupling, zero-point energy or entropy. The periodic cell has 184 sites and one guest for every 1.01 nm² of the interface, 9.8 Å from its images. Its size is fixed, and its second interface, whose atoms are held, is 12.9 Å away across the Ru. The learned potential PET-MAD proposed forms at the interface from 112 starts. r²SCAN relaxed 7 of those forms, mostly the likeliest to be lowest. The perfect crystal, in a cell of 96 sites, was searched likewise. The starts had the guest both on sites and in holes, and an atom that it replaces goes to the perfect crystal. A guest beside a vacancy wasn't tried, and a large one may lie lower there. Nor was it tried on the sites of the TiN or inside that, where it may lie lower. Relaxations ran to 0.015 eV/Å, looser than the program's default, on 4 k-points with a Gaussian smearing of 0.25 eV. Each energy is a single point on 26 k-points, at a smearing of 0.15 eV, with a search for lower electronic states, extrapolated to no smearing. In those the program solves a few k-points and interpolates to the rest, which isn't its default, and the search's trials take a coarser mesh. The other cells' meshes are about as dense. The other methods are such single points on r²SCAN's lowest structures, scaled to their own volume of Ru: PBEsol (480 eV, lengths × 0.9954) and RPBE (480 eV, lengths × 1.0116). Neighbours are an element's atoms up to 1.25 times as far as its nearest. A segregation energy is a form's energy less that of the guest's lowest form in the perfect crystal, so a negative one means that the interface binds it. Whether the guest would dissolve or precipitate isn't tested.", "known_errors": "In our tests on 6 cases at interfaces, twice the area moved the lowest segregation energy by 0.04 eV on average (8% of the mean size, and at most 0.11 eV), and the change in the work of separation by 0.07 eV on average (8% of the mean size, and at most 0.18 eV). Harder searches on other potentials found a form over 0.05 eV lower, in the bulk or at the interface, in none of 20 random cases, and on the faces in 4 of 20. None of those tests had a compound wire or SiO2. ", "lab_check": "Too few measurements could be compared to pass or fail our segregation energies at interfaces. Against the only one, a loosely measured enthalpy at Al's interface with Al₂O₃, r²SCAN bound the guest too weakly, by 57% of the measured size.", "clean_interface": {"method": "r²SCAN", "surface_cells_of_wire_and_partner": [16, 11], "angle_between_their_shortest_lattice_vectors_deg": 4.3, "wire_strain_percent": 0, "partner_principal_strains_percent": [3.1, -0.2], "wire_thickness_A": 12.9, "partner_thickness_A": 8.6, "wire_atoms_in_a_full_layer": 16, "wire_atoms_added_at_the_interface": 0, "wires_outer_layers": [{"atoms": 16, "spacing_from_the_partners_first_layer_A": 2.24}], "pairs_across_the_interface": {"Ru-N": {"shortest_A": 2.16, "within_2.6_A": {"pairs_per_nm2": 9.9, "mean_A": 2.26}}, "Ru-Ti": {"shortest_A": 2.44, "within_3.67_A": {"pairs_per_nm2": 48.4, "mean_A": 3.01}}}, "work_of_separation_J_m2": 2.11, "work_of_parting_one_layer_within_the_wire_J_m2": 4.99, "found_by": "learned potentials' searches over translations and the number of the wire's atoms, with the lowest forms relaxed in r²SCAN. The orientation and termination were chosen, and the interface was kept sharp."}, "in_the_perfect_crystal": [{"form": "interstitial", "r²SCAN": {"nearest_site_of_the_clean_cell_A": 1.89, "guest_to_neighbours_A": {"Ru": [2.02, 2.02, 2.02, 2.02, 2.02, 2.02]}, "guest_Voronoi_volume_A3": 8.2, "largest_move_of_the_host_A": 0.13, "guest_Bader_charge_e": -0.12}}, {"form": "in place of Ru", "r²SCAN": {"site_without_the_guest": {"neighbours": "12 Ru at a mean 2.67 Å", "Voronoi_volume_A3": 13.5}, "guest_off_that_site_A": 0.63, "guest_to_neighbours_A": {"Ru": [2.19, 2.2, 2.45, 2.46, 2.48, 2.48]}, "guest_Voronoi_volume_A3": 12.8, "largest_move_of_the_host_A": 0.06, "guest_Bader_charge_e": -0.16, "above_the_lowest_eV": 1.07}}], "at_the_interface": [{"form": "interstitial, on the plane", "such_places_per_nm2": 0.99, "r²SCAN": {"nearest_site_of_the_clean_cell_A": 1.17, "guest_to_neighbours_A": {"N": [1.4]}, "guest_Voronoi_volume_A3": 8.8, "largest_move_of_the_host_A": 0.38, "guest_Bader_charge_e": 0.67, "segregation_energy_eV": -1.57}}, {"form": "in place of Ru, 1.4 Å from the plane", "such_places_per_nm2": 0.99, "r²SCAN": {"site_without_the_guest": {"neighbours": "1 Ti at a mean 2.44 Å, 9 Ru at a mean 2.61 Å and 4 N at a mean 3.31 Å", "Voronoi_volume_A3": 13.2}, "guest_to_neighbours_A": {"Ru": [2.21, 2.25, 2.28, 2.32, 2.59, 2.66, 2.7], "Ti": [2.51]}, "guest_Voronoi_volume_A3": 11.7, "largest_move_of_the_host_A": 0.29, "guest_Bader_charge_e": -0.4, "segregation_energy_eV": -1.54}}, {"form": "interstitial, on the plane", "such_places_per_nm2": 0.99, "r²SCAN": {"nearest_site_of_the_clean_cell_A": 1.15, "guest_to_neighbours_A": {"N": [1.41]}, "guest_Voronoi_volume_A3": 8.2, "largest_move_of_the_host_A": 0.27, "guest_Bader_charge_e": 0.56, "segregation_energy_eV": -1.51}}, {"form": "interstitial, on the plane", "such_places_per_nm2": 0.99, "r²SCAN": {"nearest_site_of_the_clean_cell_A": 1.23, "guest_to_neighbours_A": {"N": [1.4]}, "guest_Voronoi_volume_A3": 8.8, "largest_move_of_the_host_A": 0.51, "guest_Bader_charge_e": 0.67, "segregation_energy_eV": -1.41}}, {"form": "in place of Ru, 1.4 Å from the plane", "such_places_per_nm2": 0.99, "r²SCAN": {"site_without_the_guest": {"neighbours": "1 Ti at a mean 2.45 Å, 9 Ru at a mean 2.61 Å and 4 N at a mean 3.31 Å", "Voronoi_volume_A3": 13.2}, "guest_off_that_site_A": 0.38, "guest_to_neighbours_A": {"Ru": [2.17, 2.23, 2.33, 2.46, 2.48, 2.7], "Ti": [2.49]}, "guest_Voronoi_volume_A3": 11.8, "largest_move_of_the_host_A": 0.27, "guest_Bader_charge_e": -0.43, "segregation_energy_eV": -1.4}}, {"form": "in place of Ru, 1.3 Å from the plane", "such_places_per_nm2": 0.99, "r²SCAN": {"site_without_the_guest": {"neighbours": "9 Ru at a mean 2.63 Å, 1 Ti at a mean 2.51 Å and 3 N at a mean 3.18 Å", "Voronoi_volume_A3": 13.4}, "guest_off_that_site_A": 0.36, "guest_to_neighbours_A": {"Ru": [2.19, 2.25, 2.3, 2.32, 2.62, 2.67, 2.69, 2.7], "Ti": [2.55]}, "guest_Voronoi_volume_A3": 11.7, "largest_move_of_the_host_A": 0.51, "guest_Bader_charge_e": -0.36, "segregation_energy_eV": -1.37}}, {"form": "in place of Ru, 3.6 Å from the plane (the tightest site)", "such_places_per_nm2": 0.99, "r²SCAN": {"site_without_the_guest": {"neighbours": "12 Ru at a mean 2.65 Å", "Voronoi_volume_A3": 13.1}, "guest_off_that_site_A": 0.74, "guest_to_neighbours_A": {"Ru": [2.22, 2.22, 2.23, 2.23, 2.38, 2.39]}, "guest_Voronoi_volume_A3": 11.8, "largest_move_of_the_host_A": 0.31, "guest_Bader_charge_e": -0.12, "segregation_energy_eV": -0.13}}], "lowest_form": {"segregation_energy_eV": {"r²SCAN": -1.57, "PBEsol": -1.59, "RPBE": -1.49}, "agreement": "The methods agree on the sign. In r²SCAN, PBEsol and RPBE the interface binds the guest. They span 0.10 eV, or 6% of the largest."}, "cohesion": {"method": "The cell is parted between its two materials by 13 Å of vacuum, with a dipole correction, and relaxed. The change in the work of separation is the guest's energy on the faces less that in its lowest form at the interface (Rice and Wang's measure), so a positive one strengthens it and a negative one embrittles it. This is ideal brittle parting, with no plasticity, and it matters only as far as the guest gathers there. r²SCAN relaxed 3 of the potential's forms on the faces. The two materials stay joined at the cell's second interface.", "lab_check": "This sort missed its lab check, of the sign of a guest's effect on adhesion. With the guest in the lowest form that counted on either face, r²SCAN (in some cases r²SCAN+rVV10) had the right sign in 12 of 13 cases where it lowers a measured adhesion, and in 6 of 11 where it raises one (3 of 11 before we found values on oxides' faces unsound, and stopped counting them). With the guest kept on the wire's face those were 9 of 13 and 9 of 11. Most of the measurements are loose, and a bare face can be far more reactive than a real one.", "with_the_guest_on_the_face_of_the_wire": {"form": "added, 1.2 Å beyond the outermost plane of the face of Ru", "r²SCAN": {"guest_to_neighbours_A": {"Ru": [2.01, 2.01, 2.01]}, "largest_move_of_the_host_A": 0.12, "guest_Bader_charge_e": 0.03, "change_in_work_function_eV": 0.14, "segregation_energy_eV": -1.22}, "change_in_work_of_separation_eV_per_guest": {"r²SCAN": 0.35, "PBEsol": 0.43, "RPBE": 0.51}, "at_this_coverage": {"r²SCAN": {"J_m2": 0.06, "percent_of_the_clean_work": 2.6}}, "agreement": "The methods agree on the sign. In r²SCAN, PBEsol and RPBE it raises the work of separation of the interface. They span 0.16 eV, or 31% of the largest."}, "with_the_guest_on_the_face_of_the_other_material": {"form": "added, 1.2 Å beyond the outermost plane of the face of TiN", "r²SCAN": {"guest_to_neighbours_A": {"N": [1.35]}, "largest_move_of_the_host_A": 0.14, "guest_Bader_charge_e": 0.51, "change_in_work_function_eV": 0.82, "segregation_energy_eV": 0.54}, "change_in_work_of_separation_eV_per_guest": {"r²SCAN": 2.11, "PBEsol": 2.26, "RPBE": 2.17}, "at_this_coverage": {"r²SCAN": {"J_m2": 0.33, "percent_of_the_clean_work": 15.8}}, "agreement": "The methods agree on the sign. In r²SCAN, PBEsol and RPBE it raises the work of this parting, which isn't the easiest. They span 0.15 eV, or 7% of the largest."}}, "structure": {"about": "The lowest form at the interface, relaxed in r²SCAN, in Å, from the guest outwards. The interface is normal to z.", "cell": [[-2.704, 9.368, 0.0], [-10.817, 0.0, 0.0], [-0.429, -0.502, 21.452]], "atoms": "B 0.00 0.00 0.00; N 0.09 0.24 1.38; Ru 1.40 0.53 -1.34; Ru -1.40 0.56 -1.37; Ru -0.01 -1.76 -1.32; Ti -0.31 -2.04 1.19; Ti -2.05 0.79 1.12; Ti 2.28 -0.14 1.11; Ti 0.59 2.42 1.09; N -2.35 -1.48 1.19; Ru -0.05 2.86 -1.30; N 1.91 -2.23 1.13; Ti 0.14 0.29 3.30; Ru 2.59 -1.91 -1.01; Ru -2.70 -1.79 -0.93; Ru -0.02 -0.27 -3.39; N -1.62 2.82 1.12; N 2.61 2.07 1.17; N -0.23 -1.86 3.25; N -1.97 0.72 3.25; N 2.23 -0.12 3.25; Ru 2.69 2.74 -0.99; Ru -2.61 2.88 -1.12; N 0.51 2.44 3.23; Ru 1.32 2.11 -3.31; Ru 4.04 0.38 -1.04; Ru -1.38 2.08 -3.37; Ru -4.06 0.61 -0.93; N -0.66 -4.02 1.15; Ti -2.33 -1.42 3.27; Ru 2.72 -0.33 -3.30; Ru -2.78 -0.31 -3.26; N -4.06 1.07 1.19; Ti 1.87 -2.27 3.22; Ru -1.41 -2.62 -3.24; Ru -1.28 -4.12 -0.99; Ru 1.34 -2.61 -3.34; N 4.30 -0.49 1.17; Ru 1.32 -4.16 -1.35; Ti -1.58 2.86 3.25; Ti 2.59 2.03 3.27; Ti -2.76 -3.59 1.20; Ti -4.42 -1.03 1.20; N 0.91 4.60 1.15; Ti 1.57 -4.50 1.07; Ti 3.99 -2.64 1.16; Ti 4.67 1.59 1.18; Ti -3.72 3.30 1.18; Ti -0.60 -3.99 3.28; Ti 2.97 4.18 1.18; Ti -4.05 1.13 3.29; N 0.14 0.32 5.37; Ti 4.31 -0.51 3.29; Ru 4.04 2.03 -3.14; Ru -0.02 4.41 -3.33; N -2.69 -3.55 3.29; Ru -4.10 2.08 -3.15; N -4.41 -0.98 3.28; Ru 1.34 0.49 -5.42; Ru -1.40 0.48 -5.42; N 1.49 -4.39 3.21; Ti -0.22 -1.81 5.33; Ti 0.89 4.57 3.26; Ru -0.05 -1.87 -5.42; Ti -1.95 0.78 5.36; N 3.95 -2.67 3.26; Ru 4.02 -2.65 -3.21; Ru -4.08 -2.61 -3.18; Ti 2.25 -0.14 5.36; Ru 5.42 -1.84 -1.14; Ru -4.06 -4.11 -1.11; Ti 0.52 2.43 5.34; N -3.67 3.26 3.26; N 4.68 1.58 3.27; Ru 3.99 -4.27 -0.97; N -2.31 -1.38 5.37; Ru 2.68 4.37 -3.18; N 2.97 4.14 3.28; N 1.87 -2.24 5.35; Ru -0.03 2.83 -5.45; Ru -2.76 4.39 -3.28; Ru 5.39 -0.28 -3.17; Ru -5.43 2.98 -0.98; N -1.57 2.88 5.35; Ru -2.74 -1.86 -5.34; N 2.61 2.01 5.37; Ru 2.68 -1.86 -5.40; Ru 2.69 2.83 -5.35; Ru -2.76 2.83 -5.37; N -0.59 -3.94 5.36; Ru 4.03 0.49 -5.35; Ru -4.11 0.49 -5.33; N -4.04 1.17 5.40; N -5.75 3.64 1.18; N 6.05 -3.12 1.22; Ru -1.40 -4.19 -5.34; N 4.33 -0.54 5.40; Ru 1.31 -4.20 -5.41; Ti -2.69 -3.54 5.41; Ti -4.40 -0.98 5.39; Ti 1.51 -4.37 5.32; Ti 3.95 -2.67 5.37; Ti -3.67 3.31 5.36; Ti 4.69 1.61 5.39; Ti 0.16 0.33 7.43; Ti 2.98 4.17 5.40; Ti 6.04 -3.10 3.31; Ru -0.04 -0.31 -7.55; Ti -5.77 3.68 3.30; N -0.22 -1.73 7.44; Ru -5.44 4.42 -3.15; N -1.92 0.83 7.43; N 2.23 -0.17 7.43; Ru 5.36 -1.86 -5.35; N 0.53 2.40 7.44; Ti -2.25 -1.39 7.45; Ru 4.04 -4.19 -5.36; Ru 1.31 2.03 -7.54; Ru -1.39 2.02 -7.54; Ru -2.74 -0.31 -7.49; Ru 2.65 -0.31 -7.54; Ti 1.88 -2.28 7.44; N 3.59 -4.80 5.36; Ru -1.39 -2.66 -7.51; Ru 1.32 -2.65 -7.53; Ti -1.56 2.94 7.41; Ru -5.46 2.83 -5.32; Ti 2.56 2.06 7.45; Ti -0.53 -3.88 7.42; Ti -3.96 1.12 7.50; Ti 4.27 -0.46 7.49; N -2.61 -3.47 7.49; N 6.05 -3.09 5.42; Ru -0.04 4.37 -7.53; N 1.50 -4.35 7.40; Ru 3.99 2.02 -7.49; N -4.36 -0.94 7.51; N -5.76 3.72 5.42; Ru -4.10 2.04 -7.46; N 3.93 -2.71 7.46; Ru -4.10 -2.65 -7.45; Ru 3.99 -2.67 -7.52; N -3.62 3.36 7.45; N 4.66 1.59 7.51; N 2.92 4.13 7.49; Ru 2.63 4.35 -7.50; Ru -2.75 4.36 -7.52; Ru 5.35 -0.31 -7.46; Ru 6.71 -4.20 -5.33; Ti 3.55 -4.82 7.45; Ru -0.51 -0.99 9.59; Ru 0.83 1.63 9.59; Ru -1.39 0.42 -9.70; Ru 2.21 -0.71 9.55; Ru -1.87 1.39 9.55; Ru 1.29 0.48 -9.75; Ru -0.06 -1.92 -9.69; Ti 5.98 -3.02 7.55; Ru -0.05 2.79 -9.71; Ru -2.73 -1.88 -9.56; Ti -5.68 3.68 7.55; Ru -5.45 4.38 -7.44; Ru 2.65 -1.86 -9.70; Ru 0.81 -3.26 9.73; Ru -1.95 -3.25 9.58; Ru -3.29 -0.89 9.75; Ru -4.11 0.46 -9.52; Ru -2.73 2.79 -9.64; Ru 2.66 2.79 -9.68; Ru 3.98 0.45 -9.65; Ru -0.57 3.84 9.72; Ru 3.71 1.51 9.69; Ru -1.38 -4.22 -9.58; Ru 2.33 3.89 9.60; Ru 1.29 -4.26 -9.66; Ru 3.60 -3.11 9.56; Ru -3.24 3.77 9.54; Ru -4.58 1.48 9.91; Ru 4.97 -0.85 9.88; Ru 5.33 -1.89 -9.55; Ru 4.00 -4.22 -9.67; Ru -5.47 2.80 -9.50; Ru -4.54 -3.20 9.97; Ru -5.93 3.84 9.97; Ru 6.68 -4.24 -9.50"}, "run_times": ["relaxations with the learned potential PET-MAD, which propose the guest's sites, 4 runs (96 to 184 atoms): 93 to 503 s each on 16 vCPUs (AMD EPYC, Intel Xeon).", "r²SCAN relaxation, 3 runs (96 to 97 atoms): 80 to 240 s each on 8 vCPUs (AMD EPYC, Intel Xeon).", "r²SCAN single point, with a search for lower electronic states, in the DFT code, 3 runs (96 to 97 atoms): 664 to 714 s each on 8 vCPUs (AMD EPYC).", "PBEsol stresses of the perfect crystal, for its lattice, in the DFT code (2 atoms): 13 s on 16 vCPUs (AMD EPYC).", "PBEsol single point, with a search for lower electronic states, in the DFT code, 2 runs (96 to 97 atoms): 567 to 578 s each on 8 vCPUs (AMD EPYC, Intel Xeon).", "RPBE stresses of the perfect crystal, for its lattice, in the DFT code (2 atoms): 13 s on 16 vCPUs (AMD EPYC).", "RPBE single point, with a search for lower electronic states, in the DFT code, 2 runs (96 to 97 atoms): 588 to 767 s each on 8 vCPUs (AMD EPYC, Intel Xeon).", "r²SCAN relaxation, 14 runs (184 to 185 atoms): 294 to 1,474 s each on 16 vCPUs (AMD EPYC, AMD EPYC 9755, Intel Xeon, Intel Xeon Platinum 8259CL).", "r²SCAN single point, with a search for lower electronic states, in the DFT code, 8 runs (184 to 185 atoms): 1,362 to 3,607 s each on 16 vCPUs (AMD EPYC, Intel Xeon).", "PBEsol single point, with a search for lower electronic states, in the DFT code (185 atoms): 1,549 s on 16 vCPUs (AMD EPYC 9755).", "PBEsol single point, with a search for lower electronic states, in the DFT code, 2 runs (184 atoms): 29 to 40 s each on one H200.", "RPBE single point, with a search for lower electronic states, in the DFT code (185 atoms): 1,602 s on 16 vCPUs (AMD EPYC 9755).", "RPBE single point, with a search for lower electronic states, in the DFT code, 2 runs (184 atoms): 37 to 39 s each on one H200.", "r²SCAN relaxation (184 atoms): 20 s on one H200.", "r²SCAN relaxation (184 atoms): 22 s on one H100.", "r²SCAN single point, with a search for lower electronic states, in the DFT code (184 atoms): 73 s on one H200.", "r²SCAN single point, with a search for lower electronic states, in the DFT code, 2 runs (185 atoms): 76 to 87 s each on one H100.", "PBEsol single point, with a search for lower electronic states, in the DFT code, 2 runs (185 atoms): 46 s each on one H100.", "RPBE single point, with a search for lower electronic states, in the DFT code, 2 runs (185 atoms): 43 to 45 s each on one H100."]}